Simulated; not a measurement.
{"material": "monolayer MoSSe (Se side down) on Ni(111)", "family": "contacts to monolayer semiconductors", "design": {"channel": "Se-down-MoSSe", "contact": "Ni", "face": null}, "system": "monolayer MoSSe (Se side down) on Ni(111)", "channel": "MoSSe (Se side down)", "contact": "Ni", "contact_structure": "fcc", "contact_face": "(111)", "method": "One unstrained sheet on a slab of the contact, relaxed in r²SCAN+rVV10 by our DFT code, with 0.1 eV of Gaussian smearing, from a structure that the learned potential PET-MAD had chosen and relaxed. The free sheet's HSE06 band edges, with spin–orbit shifts from r²SCAN in VASP, are placed by the electrostatic potential at the sheet's innermost atoms. The values are the cells' weighted mean.", "check_against_measurements": {"summary": "Against published spectra of 18 monolayers on clean conductors (such as those of Bruix et al.), hole barriers were 0.20 eV off (root mean square, and 0.64 at worst), and the change from one channel to another 0.13 eV off, while three monolayer transistors' electron barriers (Xing et al. and Liu et al.) were 0.16 to 0.63 eV under the calculated ones. The change from one contact to another is much less sure: in those spectra it was 0.23 eV off, no better than predicting no change (0.20), and in devices, mostly of thicker flakes that were calculated as one sheet, it was 0.34 eV off against 0.42, a gain that rests on one laboratory's series, with only 5 of 14 large calculated changes measured at half their size or more. One more measured contact gave no result, as its relaxation didn't settle. A later comparison, with one spectrum each of MoSSe, WSSe, PtTe₂, phosphorene, arsenene and PbI₂ (such as that of Sakano et al.), was worse: their hole barriers were 0.38 eV off (0.73 for phosphorene), and a change of channel 0.41 eV, against 0.73 for predicting none. Beyond those, only the dichalcogenides of Mo and W, PtSe₂, InSe and GaSe were compared. The other properties, the metallic compounds and most of the other contacts weren't.", "properties": {"electron barrier": {"bar": "missed, with an error of 0.23 eV in a change of contact in spectra, against 0.20 for predicting no change, though it met the bar in devices and, over all the spectra, for a change of channel", "least_change_taken_as_resolved": "0.45 eV"}, "hole barrier": {"bar": "missed, with an error of 0.23 eV in a change of contact in spectra, against 0.20 for predicting no change, though it met the bar in devices and, over all the spectra, for a change of channel", "least_change_taken_as_resolved": "0.45 eV"}}, "failed": {"a barrier's change between two contacts, against spectra": "an error in a change of 0.23 eV, against a bar of 0.40 and 0.20 for predicting no change, though it beat that against devices"}}, "limits": "This is an ideal, clean and static contact to an undoped sheet, unlike a metal that is evaporated straight onto one. The free sheet's edges are moved rigidly, which leaves out the contact's screening of the gap and the mixing of their states. Barriers read from transistors can be far lower. Only pure Fe, Co and Ni have spin, and no charge density wave is looked for, though a contact's free top layer can relax into one. The sheet can shift one thin slab's work function by up to about 0.3 eV.", "notes": ["its edges are moved with the potential at its middle, so once carriers enter a band that lies on one side, the barriers can be off by about 0.3 eV"], "caution": "Some of these results are doubtful; see the notes after them.", "definitions": "The electron barrier is the sheet's conduction edge less the Fermi level, and the hole barrier the Fermi level less its valence edge. The spacing is between the two facing planes of atoms. The work of separation parts the two without letting either relax.", "free_sheet": {"structure": "Janus 2H", "lattice_A": [3.237, 3.237], "ionisation_energy_eV": 5.588, "electron_affinity_eV": 3.641}, "values": {"electron_barrier_eV": 0.926, "hole_barrier_eV": 1.021, "work_function_of_slab_underside_eV": 4.992, "vacuum_level_change_on_adding_sheet_eV": 0.254, "rigid_work_of_separation_J_per_m2": 1.183, "spacing_between_outer_planes_A": 2.276}, "cells": [{"contact_thickness": "5 planes", "contact_strains": [-0.0017, -0.0017], "area_A2": 36.29, "weight": 0.5, "values": {"electron_barrier_eV": 0.924, "hole_barrier_eV": 1.024, "work_function_of_slab_underside_eV": 4.989, "vacuum_level_change_on_adding_sheet_eV": 0.256, "rigid_work_of_separation_J_per_m2": 1.173, "spacing_between_outer_planes_A": 2.282}, "largest_force_eV_per_A": 0.013, "structure_from_learned_potential": {"cell_A": [[6.473, 0.0, 0.0], [-3.237, 5.606, 0.0], [0.0, 0.0, 27.366]], "symbols": ["Mo", "S", "Se", "Mo", "S", "Se", "Mo", "S", "Se", "Mo", "S", "Se", "Ni", "Ni", "Ni", "Ni", "Ni", "Ni", "Ni", "Ni", "Ni", "Ni", "Ni", "Ni", "Ni", "Ni", "Ni", "Ni", "Ni", "Ni", "Ni", "Ni", "Ni", "Ni", "Ni", "Ni", "Ni", "Ni", "Ni", "Ni", "Ni", "Ni", "Ni", "Ni", "Ni", "Ni", "Ni"], "positions_A": [[1.161, 4.157, 18.847], [1.177, 6.021, 20.365], [1.164, 6.034, 17.093], [-0.45, 6.928, 18.848], [-0.443, 8.816, 20.365], [-0.443, 8.816, 17.216], [4.432, 4.149, 18.847], [4.402, 6.01, 20.366], [4.399, 5.993, 17.089], [2.794, 6.947, 18.828], [2.799, 8.808, 20.366], [2.818, 8.813, 17.09], [0.021, -0.002, 14.95], [2.287, 0.798, 14.944], [0.454, 2.421, 14.951], [-1.372, 3.985, 14.942], [4.611, 1.584, 14.951], [2.776, 3.203, 14.955], [0.934, 4.827, 14.944], [2.312, 4.538, 12.958], [-1.85, 5.339, 12.958], [-0.462, 1.335, 12.958], [4.161, 2.936, 12.958], [3.699, 0.534, 12.958], [1.85, 2.136, 12.958], [0.0, 3.737, 12.958], [1.387, 3.47, 10.96], [3.699, 4.271, 10.96], [5.086, 0.267, 10.96], [3.237, 1.869, 10.96], [-0.462, 5.072, 10.96], [0.925, 1.068, 10.96], [-0.925, 2.67, 10.96], [0.462, 2.403, 8.973], [2.774, 3.204, 8.973], [0.925, 4.805, 8.973], [2.312, 0.801, 8.973], [-1.387, 4.004, 8.973], [0.0, 0.0, 8.973], [4.624, 1.602, 8.973], [-0.462, 1.335, 7.0], [1.85, 2.136, 7.0], [0.0, 3.737, 7.0], [-1.85, 5.339, 7.0], [4.161, 2.936, 7.0], [2.312, 4.538, 7.0], [3.699, 0.534, 7.0]]}, "structure_after_dft": {"cell_A": [[6.473, 0.0, 0.0], [-3.237, 5.606, 0.0], [0.0, 0.0, 27.366]], "symbols": ["Mo", "S", "Se", "Mo", "S", "Se", "Mo", "S", "Se", "Mo", "S", "Se", "Ni", "Ni", "Ni", "Ni", "Ni", "Ni", "Ni", "Ni", "Ni", "Ni", "Ni", "Ni", "Ni", "Ni", "Ni", "Ni", "Ni", "Ni", "Ni", "Ni", "Ni", "Ni", "Ni", "Ni", "Ni", "Ni", "Ni", "Ni", "Ni", "Ni", "Ni", "Ni", "Ni", "Ni", "Ni"], "positions_A": [[1.163, 4.152, 18.945], [1.172, 6.017, 20.459], [1.164, 6.03, 17.195], [-0.454, 6.936, 18.946], [-0.449, 8.814, 20.462], [-0.45, 8.814, 17.285], [4.417, 4.142, 18.945], [4.399, 6.01, 20.458], [4.393, 5.998, 17.196], [2.787, 6.945, 18.935], [2.791, 8.808, 20.458], [2.806, 8.808, 17.196], [0.026, -0.002, 14.932], [2.279, 0.794, 14.927], [0.451, 2.426, 14.934], [-1.365, 3.98, 14.924], [4.61, 1.579, 14.934], [2.775, 3.203, 14.975], [0.935, 4.836, 14.925], [2.312, 4.538, 12.944], [-1.85, 5.339, 12.944], [-0.462, 1.335, 12.944], [4.161, 2.936, 12.944], [3.699, 0.534, 12.944], [1.85, 2.136, 12.944], [0.0, 3.737, 12.944], [1.387, 3.47, 10.941], [3.699, 4.271, 10.941], [5.086, 0.267, 10.941], [3.237, 1.869, 10.941], [-0.462, 5.072, 10.941], [0.925, 1.068, 10.941], [-0.925, 2.67, 10.941], [0.462, 2.403, 8.939], [2.774, 3.204, 8.939], [0.925, 4.805, 8.939], [2.312, 0.801, 8.939], [-1.387, 4.004, 8.939], [0.0, 0.0, 8.939], [4.624, 1.602, 8.939], [-0.462, 1.335, 6.955], [1.85, 2.136, 6.955], [0.0, 3.737, 6.955], [-1.85, 5.339, 6.955], [4.161, 2.936, 6.955], [2.312, 4.538, 6.955], [3.699, 0.534, 6.955]]}}, {"contact_thickness": "6 planes", "contact_strains": [-0.0017, -0.0017], "area_A2": 36.29, "weight": 0.5, "values": {"electron_barrier_eV": 0.928, "hole_barrier_eV": 1.019, "work_function_of_slab_underside_eV": 4.994, "vacuum_level_change_on_adding_sheet_eV": 0.252, "rigid_work_of_separation_J_per_m2": 1.194, "spacing_between_outer_planes_A": 2.271}, "largest_force_eV_per_A": 0.01, "structure_from_learned_potential": {"cell_A": [[6.473, 0.0, 0.0], [-3.237, 5.606, 0.0], [0.0, 0.0, 29.363]], "symbols": ["Mo", "S", "Se", "Mo", "S", "Se", "Mo", "S", "Se", "Mo", "S", "Se", "Ni", "Ni", "Ni", "Ni", "Ni", "Ni", "Ni", "Ni", "Ni", "Ni", "Ni", "Ni", "Ni", "Ni", "Ni", "Ni", "Ni", "Ni", "Ni", "Ni", "Ni", "Ni", "Ni", "Ni", "Ni", "Ni", "Ni", "Ni", "Ni", "Ni", "Ni", "Ni", "Ni", "Ni", "Ni", "Ni", "Ni", "Ni", "Ni", "Ni", "Ni", "Ni"], "positions_A": [[0.474, 0.521, 20.844], [0.482, 2.409, 22.362], [0.482, 2.408, 19.212], [-1.151, 3.356, 20.844], [-1.134, 5.22, 22.361], [-1.148, 5.233, 19.09], [3.719, 0.54, 20.825], [3.724, 2.401, 22.362], [3.743, 2.406, 19.086], [2.12, 3.348, 20.843], [2.09, 5.209, 22.363], [2.087, 5.192, 19.086], [-0.024, -0.003, 16.941], [2.3, 0.783, 16.949], [0.464, 2.402, 16.952], [-1.378, 4.026, 16.941], [4.615, 1.62, 16.948], [2.79, 3.184, 16.939], [0.946, 4.802, 16.946], [2.312, 4.538, 14.956], [-1.85, 5.339, 14.956], [-0.462, 1.335, 14.956], [4.161, 2.936, 14.956], [3.699, 0.534, 14.956], [1.85, 2.136, 14.956], [0.0, 3.737, 14.956], [1.387, 3.47, 12.958], [3.699, 4.271, 12.958], [5.086, 0.267, 12.958], [3.237, 1.869, 12.958], [-0.462, 5.072, 12.958], [0.925, 1.068, 12.958], [-0.925, 2.67, 12.958], [0.462, 2.403, 10.96], [2.774, 3.204, 10.96], [0.925, 4.805, 10.96], [2.312, 0.801, 10.96], [-1.387, 4.004, 10.96], [0.0, 0.0, 10.96], [4.624, 1.602, 10.96], [-0.462, 1.335, 8.973], [1.85, 2.136, 8.973], [0.0, 3.737, 8.973], [-1.85, 5.339, 8.973], [4.161, 2.936, 8.973], [2.312, 4.538, 8.973], [3.699, 0.534, 8.973], [5.086, 0.267, 7.0], [0.925, 1.068, 7.0], [-0.925, 2.67, 7.0], [3.699, 4.271, 7.0], [3.237, 1.869, 7.0], [1.387, 3.47, 7.0], [-0.462, 5.072, 7.0]]}, "structure_after_dft": {"cell_A": [[6.473, 0.0, 0.0], [-3.237, 5.606, 0.0], [0.0, 0.0, 29.363]], "symbols": ["Mo", "S", "Se", "Mo", "S", "Se", "Mo", "S", "Se", "Mo", "S", "Se", "Ni", "Ni", "Ni", "Ni", "Ni", "Ni", "Ni", "Ni", "Ni", "Ni", "Ni", "Ni", "Ni", "Ni", "Ni", "Ni", "Ni", "Ni", "Ni", "Ni", "Ni", "Ni", "Ni", "Ni", "Ni", "Ni", "Ni", "Ni", "Ni", "Ni", "Ni", "Ni", "Ni", "Ni", "Ni", "Ni", "Ni", "Ni", "Ni", "Ni", "Ni", "Ni"], "positions_A": [[0.47, 0.528, 20.936], [0.475, 2.407, 22.452], [0.474, 2.406, 19.278], [-1.15, 3.35, 20.936], [-1.141, 5.215, 22.449], [-1.148, 5.228, 19.185], [3.711, 0.537, 20.925], [3.715, 2.4, 22.448], [3.729, 2.4, 19.185], [2.104, 3.341, 20.935], [2.086, 5.208, 22.448], [2.08, 5.197, 19.185], [-0.032, -0.006, 16.93], [2.299, 0.779, 16.936], [0.463, 2.402, 16.974], [-1.377, 4.035, 16.928], [4.612, 1.625, 16.936], [2.796, 3.179, 16.927], [0.95, 4.804, 16.934], [2.312, 4.538, 14.947], [-1.85, 5.339, 14.947], [-0.462, 1.335, 14.947], [4.161, 2.936, 14.947], [3.699, 0.534, 14.947], [1.85, 2.136, 14.947], [0.0, 3.737, 14.947], [1.387, 3.47, 12.947], [3.699, 4.271, 12.947], [5.086, 0.267, 12.947], [3.237, 1.869, 12.947], [-0.462, 5.072, 12.947], [0.925, 1.068, 12.947], [-0.925, 2.67, 12.947], [0.462, 2.403, 10.942], [2.774, 3.204, 10.942], [0.925, 4.805, 10.942], [2.312, 0.801, 10.942], [-1.387, 4.004, 10.942], [0.0, 0.0, 10.942], [4.624, 1.602, 10.942], [-0.462, 1.335, 8.941], [1.85, 2.136, 8.941], [0.0, 3.737, 8.941], [-1.85, 5.339, 8.941], [4.161, 2.936, 8.941], [2.312, 4.538, 8.941], [3.699, 0.534, 8.941], [5.086, 0.267, 6.958], [0.925, 1.068, 6.958], [-0.925, 2.67, 6.958], [3.699, 4.271, 6.958], [3.237, 1.869, 6.958], [1.387, 3.47, 6.958], [-0.462, 5.072, 6.958]]}}], "notes_on_the_results": {"notes": ["the sheet is polar, so its ionisation energy and affinity are those of the side that faces the contact; on the free sheet's far side the vacuum level differs from that side's by +0.74 eV, in r²SCAN", "the sheet is chemically bound, by over 1 J/m², so mixed states may lie in its gap, and the barriers only say where the free sheet's edges would lie"]}, "run_times": ["starting structure from the learned potential PET-MAD, 2 runs (47 to 54 atoms): 33 to 34 s each on 16 vCPUs (AMD EPYC, Intel Xeon).", "r²SCAN+rVV10 relaxation in our DFT code (47 atoms): 1,101 s on 16 vCPUs (AMD EPYC).", "r²SCAN+rVV10 single point in our DFT code, 2 runs (47 to 54 atoms): 700 to 811 s each on 60 vCPUs (AMD EPYC).", "r²SCAN+rVV10 single points on the whole and its two parts in our DFT code (47 atoms): 955 s on 16 vCPUs (AMD EPYC).", "r²SCAN+rVV10 relaxation in our DFT code (54 atoms): 1,882 s on 60 vCPUs (Intel Xeon).", "r²SCAN+rVV10 single points on the whole and its two parts in our DFT code (54 atoms): 507 s on 60 vCPUs (AMD EPYC)."]}